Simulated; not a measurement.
{"formula": "LiAgHgCl4", "space_group": "Imma", "property": "relaxed structure and formation energy", "method": {"name": "r²SCAN", "program": "dft", "known_error": "On oxides and halides in our tests, it missed measured formation enthalpies by 0.07 eV per atom and volumes by 1% on average. Its competing phases and elements may have used any of our builds. Put on one zero, their energies agreed within 0.13 meV per atom in nine of ten, but about one magnetic run in fifty ended in another state."}, "notes": ["A learned potential took the relaxation's first steps, and DFT finished it. No distortion of lower symmetry was looked for, except any that an order of spins or orbitals brings, so the crystal may be unstable against one.", "The values with spin–orbit coupling rest on a further run, with no atom moved. All the others leave it out.", "The hull is built from a list of measured and predicted phases of these elements, in the same method. Most of those were relaxed by a learned potential and then loosely by DFT, which in a few left the potential's cell as it was.", "In our tests the cohesive energies of 22 transition metals missed by 0.4 eV per atom on average, and a compound carries its elements' errors in proportion.", "A label such as Cl1 counts that element's sites, in the structure's order.", "The formation energy is relative to bcc Li, fcc Ag, solid Hg and Cl₂ molecules.", "Our list of phases has no other structure of this formula, so none was compared.", "r²SCAN puts Cu's and Ag's filled d levels too high, so such a compound's gap is typically 1 to 2 eV too narrow, and can close."], "values": {"formation_energy_eV_per_atom": -1.088, "energy_above_hull_meV_per_atom": 28, "cohesive_energy_eV_per_atom": 2.53, "band_gap_eV": 1.47, "gap_is_direct": true, "least_direct_gap_eV": 1.47, "density_g_per_cm3": 4.56, "volume_Å3_per_atom": 23.77, "magnetic_order": "none", "formation_energy_with_spin_orbit_eV_per_atom": -1.085, "band_gap_with_spin_orbit_eV": 1.44, "least_direct_gap_with_spin_orbit_eV": 1.44, "dimensions_of_bonding": 3, "is_polar": false, "nearest_neighbours_Å": {"Hg–Cl": 2.53, "Li–Cl": 2.57, "Ag–Cl": 2.71}, "neighbours": {"Li": "6 Cl (2 at 2.57 and 4 at 2.64 Å) [LiCl₆ octahedron, angles 84 to 96°]", "Ag": "6 Cl (4 at 2.71 and 2 at 2.75 Å) [AgCl₆ octahedron, angles 84 to 96°]", "Hg": "4 Cl (2 at 2.53 and 2 at 2.54 Å) [HgCl₄ tetrahedron]", "Cl1": "1 Hg at 2.54 Å, 1 Li at 2.57 Å and 2 Ag at 2.71 Å", "Cl2": "1 Hg at 2.53 Å, 2 Li at 2.64 Å and 1 Ag at 2.75 Å"}, "shortest_distances_of_other_pairs_Å": {"Ag–Ag": 3.83, "Li–Ag": 3.9, "Li–Li": 3.92}, "lowest_mixture_of_other_formulas": [{"formula": "HgCl2", "space_group": "Pnma", "share_of_atoms": 0.429, "formation_energy_eV_per_atom": -0.796, "structure_is_from": "the Materials Project"}, {"formula": "AgCl", "space_group": "Fm-3m", "share_of_atoms": 0.286, "formation_energy_eV_per_atom": -0.642, "structure_is_from": "the Materials Project"}, {"formula": "LiCl", "space_group": "Fm-3m", "share_of_atoms": 0.286, "formation_energy_eV_per_atom": -2.071, "structure_is_from": "the Materials Project"}], "energy_above_that_mixture_meV_per_atom": 28}, "structure": {"cell": {"a": 7.656, "b": 7.849, "c": 11.078}, "sites": [["Li", "4a", 0, 0, 0], ["Ag", "4c", 0.25, 0.25, 0.25], ["Hg", "4e", 0, 0.25, 0.629], ["Cl", "8h", 0, 0.0066, 0.2319], ["Cl", "8i", 0.2302, 0.25, 0.0024]], "relaxed_in": "r²SCAN", "before_relaxation": {"source": "a calculated one from the Alexandria database", "space_group": "Imma", "cell": {"a": 7.772, "b": 7.915, "c": 11.176}, "sites": [["Li", "4a", 0, 0, 0], ["Ag", "4c", 0.25, 0.25, 0.25], ["Hg", "4e", 0, 0.25, 0.6283], ["Cl", "8h", 0, 0.0097, 0.2329], ["Cl", "8i", 0.2281, 0.25, 0.0001]]}}, "notes_on_the_results": {"notes": ["Through its 6 Cl, Li shares edges with 2 Li and 4 Ag, and corners with 6 Hg. Through its 6 Cl, Ag shares edges with 4 Li and 2 Ag, and corners with 6 Hg. Through its 4 Cl, Hg shares corners with 6 Li and 6 Ag.", "No moments survive from a start with parallel spins.", "The band gap is direct, at Γ."]}, "run_times": {"relaxation_and_ground_state": ["The learned potential PET-MAD, first guess at the structure, which DFT may not use (14 atoms): 11 s on 4 vCPUs (AMD EPYC).", "r²SCAN single point, 3 runs (14 atoms): from 13 s (3×3×3 k-mesh) to 18 s (3×3×3 k-mesh, spin-polarised) on 4 vCPUs (Intel Xeon), summing to 48 s.", "r²SCAN relaxation (14 atoms, 3×3×3 k-mesh, 7 steps): 21 s on 4 vCPUs (Intel Xeon).", "r²SCAN single point with band energies (14 atoms, 3×3×3 k-mesh, bands at 54 k-points): 11 s on 16 vCPUs (Intel Xeon).", "r²SCAN single point with band energies (14 atoms, 3×3×3 k-mesh, bands at 4 k-points): 10 s on 4 vCPUs (Intel Xeon).", "r²SCAN+SOC single point with band energies (14 atoms, 3×3×3 k-mesh, bands at 9 k-points): 11 s on 16 vCPUs (Intel Xeon).", "Together these used 12 vCPU-minutes."]}}